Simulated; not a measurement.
{"formula": "Ti3AlC2", "space_group": "P6_3/mmc", "property": "relaxed structure and ground state", "method": {"name": "rVV10", "program": "VASP 6.6.1", "in_general": "The crystal is relaxed with density functional theory in VASP, a plane-wave PAW code, using rVV10, a nonlocal van der Waals functional, with spin. DFT starts from a learned potential's guess (PET-MAD or PET-OMat) where that lies near the starting structure, and from the starting structure too where the guess goes far. A few collinear magnetic orders are tried wherever a moment survives, and the relaxation keeps the starting symmetry unless such an order lowers it. All this is at 0 K, for perfectly ordered crystals, without zero-point energy, spin–orbit coupling or a Hubbard U. VASP gives the energies, forces and stresses, and our own optimiser moves the atoms and the cell, with the stress corrected for the finite cutoff."}, "structure": {"cell": {"a": 3.091, "c": 18.676}, "sites": [["Ti", "2a", 0, 0, 0], ["Ti", "4f", "1/3", "2/3", 0.1276], ["Al", "2b", 0, 0, 0.25], ["C", "4f", "1/3", "2/3", 0.5697]], "relaxed_in": "rVV10", "starting_structure": "a calculated one from the Materials Project", "before_relaxation": {"space_group": "P6_3/mmc", "cell": {"a": 3.072, "c": 18.624}, "sites": [["Ti", "2a", 0, 0, 0], ["Ti", "4f", "1/3", "2/3", 0.1274], ["Al", "2b", 0, 0, 0.25], ["C", "4f", "1/3", "2/3", 0.5695]]}}, "values": {"volume_Å3_per_atom": 12.88, "density_g_per_cm3": 4.18, "formation_energy_eV_per_atom": -0.733, "band_gap_eV": 0.0, "magnetic_order": "none"}, "notes_on_the_results": {"notes": ["Relaxed Ti₃AlC₂: space group P6_3/mmc, 12 atoms in the primitive cell, 12.88 Å³ per atom, 4.18 g/cm³", "Neighbours: Ti1 has 6 C at 2.21 Å and 12 Ti (6 at 2.98 and 6 at 3.09 Å) [TiC₆ octahedron]. Ti2 has 3 C at 2.09 Å, 3 Al at 2.90 Å and 9 Ti (3 at 2.98 and 6 at 3.09 Å). Al has 6 Ti at 2.90 Å and 6 Al at 3.09 Å [anticuboctahedron]. C has 6 Ti (3 at 2.09 and 3 at 2.21 Å) [CTi₆ octahedron, angles 88 to 96°].", "Formation energy: −0.733 eV per atom, from hcp Ti (space group P6_3/mmc), fcc Al (space group Fm-3m) and graphite (space group P6_3/mmc).", "Magnetism: no moments. No lower state came from starting with parallel spins.", "Band gap (rVV10): none, so it is a metal. Its electrons could fill whole bands, but these overlap the next by at least 1.60 eV. The density of states at the Fermi level, averaged over about 0.1 eV, is 0.30 per eV per atom."]}, "run_times": {"this_calculation": ["VASP, rVV10 single point, 4 runs (12 atoms): from 63 s (36 k-points, spin-polarised, light settings) to 1.9 min (200 k-points, spin-polarised, light settings) on 16 vCPUs, summing to 6.0 min.", "The learned potential PET-OMat, finite-difference Hessian to precondition DFT's relaxation (12 atoms): 13 s on 4 vCPUs (AMD EPYC).", "VASP, rVV10 relaxation (12 atoms, 200 k-points, 4 steps): 4.9 min on 16 vCPUs (Intel Xeon).", "VASP, rVV10 single point with band energies (12 atoms, 507 k-points, bands at 90 k-points): 3.6 min on 16 vCPUs (Intel Xeon).", "Together these used 3.9 vCPU-hours."]}}